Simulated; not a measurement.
{"material": "amorphous Si₇₆C₂₄ at 2.428 g/cm³", "family": "covalent amorphous films", "design": {"base": "Si", "second": "C", "second_percent": 24, "third": null, "third_percent": 0, "fourth": null, "fourth_percent": 0, "packing": 100}, "nominal_atomic_percent": {"C": 24.0, "Si": 76.0}, "method": "One cell of this glass, which learned potentials quenched from the melt and DFT then relaxed. One cell's values scatter about the glass's. Springs hindered gas molecules from forming while it was hot, and where there is Si they also hinder any O from bonding to C or H. The density is an input. So fast a quench leaves far more dangling bonds than a real film has, and the composition may really crystallise or unmix. VASP then calculated the cells in r²SCAN+rVV10 at one k-point, without spin. A cell counts as relaxed if no force is over 0.15 eV/Å. A learned potential proposes how the ions follow a strain or a field, and directions in which it slides are pinned. That can leave one cell's modulus a fifth too high. The moduli are Voigt's averages, an upper bound. Neighbours are counted within 0.4 Å of the sum of their covalent radii but not across four-membered rings, and their means are over the atoms other than hydrogen. The mean bond length averages each kind of bond's median, and leaves out bonds to hydrogen. The formation energy is from the elements' crystals and molecules, whose runs had their own cutoff and k-meshes, with no correction. The electrons' responses are plain r²SCAN's. The spectrum is of independent electrons on a finer mesh, with the empty bands raised by HSE06's shift. The index is at 633 nm, from ε∞ in a finite field, with that spectrum's dispersion. A defect's absorption can pull a cell's index below √ε∞.", "check_against_measurements": {"summary": "Against measurements on deposited films, at their measured densities, this method's mean error, and its root-mean-square error in a change, were: Young's modulus 15% high and 31% (9 cases, and 4 with no value); index 31% high and 76% (10 cases, and 7 with no value); dielectric constant κ 4% low and 23% (13 cases, and 1 with no value). Over amorphous materials of all sorts, they were 1% high and 2% for 50 bond lengths, and 1% high and 13% for 53 coordination numbers. The index did no better than predicting no change. No formation energy or thermal conductivity was compared.", "properties": {"Young's modulus": {"bar": "missed, with an error in a change of 31%, against a bar of 22% and 143% for predicting no change", "least_change_taken_as_resolved": "37%"}, "dielectric constant κ": {"bar": "missed, with an error in a change of 23%, against a bar of 15% and 40% for predicting no change", "least_change_taken_as_resolved": "27%"}, "mean bond length": {"bar": "missed, with an error in a change of 2.7% among films, against a bar of 2% and 22% for predicting no change", "least_change_taken_as_resolved": "4%"}, "mean coordination number": {"bar": "missed, with an error in a change of 13% (15% among films), against a bar of 10% and 69% for predicting no change", "least_change_taken_as_resolved": "17%"}}, "failed": {"refractive index": "an error in a change of 76%, against a bar of 3.5% and 18% for predicting no change"}}, "atoms_in_the_cell": {"C": 24, "Si": 76}, "density_g_per_cm3": 2.428, "youngs_modulus_gpa": 147.554, "mean_coordination": 3.98, "mean_bond_length_angstrom": 2.158, "formation_energy_ev_per_atom": 0.253, "pressure_gpa": -4.37, "static_dielectric_constant": 21.189, "refractive_index": 3.667, "bulk_modulus_gpa": 84.502, "shear_modulus_gpa": 61.024, "electronic_dielectric_constant": 16.647, "hse06_gap_between_levels_at_gamma_ev": 0.639, "failures": [], "structure_from_the_learned_potential": {"cubic_cell_side_angstrom": 11.833, "positions_angstrom": {"C": [[6.966, 4.039, 0.768], [8.082, 10.994, 10.25], [4.494, 5.779, 11.671], [9.929, 1.51, 10.107], [4.891, 4.634, 2.882], [0.694, 2.481, 10.183], [3.831, 3.129, 0.36], [5.343, 2.7, 5.328], [1.388, 4.87, 0.089], [2.86, 4.451, 9.325], [3.876, 10.929, 3.657], [10.441, 3.544, 0.366], [3.577, 0.393, 0.9], [0.964, 2.161, 1.509], [6.208, 10.547, 1.292], [6.155, 1.32, 11.443], [0.669, 5.289, 7.168], [5.747, 1.533, 2.722], [2.309, 2.512, 7.142], [2.895, 2.188, 3.401], [8.406, 0.949, 1.096], [3.421, 1.223, 9.723], [0.522, 3.922, 4.763], [11.198, 2.498, 7.51]], "Si": [[1.097, 5.765, 5.324], [8.087, 7.891, 1.211], [2.439, 11.322, 9.848], [5.541, 8.459, 10.051], [11.018, 6.932, 4.492], [5.125, 4.386, 1.0], [9.286, 0.149, 6.853], [8.524, 0.711, 9.21], [2.259, 11.058, 0.31], [6.519, 7.146, 5.562], [1.336, 3.233, 3.176], [9.779, 1.793, 0.116], [6.929, 9.387, 4.871], [0.715, 3.467, 6.62], [10.11, 9.052, 0.394], [0.105, 10.774, 8.983], [6.231, 1.133, 4.582], [5.139, 10.93, 5.1], [4.131, 11.18, 7.222], [6.412, 5.454, 3.776], [7.146, 9.792, 9.147], [2.825, 1.978, 1.528], [2.122, 0.696, 6.518], [2.509, 0.431, 4.168], [4.256, 2.877, 6.919], [5.978, 8.813, 0.506], [0.334, 8.681, 7.385], [0.248, 0.5, 0.937], [0.644, 10.552, 3.795], [5.628, 5.976, 10.131], [6.778, 3.934, 5.529], [7.413, 4.373, 10.704], [8.914, 11.693, 2.607], [8.521, 6.494, 7.111], [2.277, 2.633, 9.118], [6.721, 2.112, 9.805], [10.13, 4.703, 1.832], [7.474, 9.8, 2.583], [4.205, 7.311, 0.937], [7.888, 5.404, 1.86], [4.863, 1.25, 8.47], [8.886, 3.192, 4.844], [11.593, 0.599, 7.229], [2.529, 7.864, 7.919], [3.711, 9.568, 8.944], [4.31, 1.477, 11.375], [4.397, 4.902, 8.236], [3.082, 4.597, 11.201], [9.697, 9.926, 10.065], [11.659, 0.791, 10.441], [11.185, 9.251, 5.294], [4.609, 2.881, 3.596], [1.599, 5.797, 8.762], [7.761, 4.331, 7.71], [8.837, 8.613, 8.159], [6.874, 2.118, 1.221], [2.356, 8.824, 1.091], [10.632, 4.491, 4.126], [3.621, 6.018, 2.796], [4.858, 11.683, 2.132], [0.264, 7.893, 0.382], [4.31, 6.807, 6.622], [2.985, 7.128, 4.702], [1.587, 5.224, 1.945], [2.657, 9.357, 3.435], [11.54, 6.549, 2.203], [0.299, 6.004, 10.818], [7.226, 11.657, 0.014], [11.039, 6.54, 6.973], [10.905, 10.698, 2.039], [0.476, 3.253, 0.083], [10.91, 2.921, 9.307], [9.41, 2.743, 7.008], [8.573, 0.924, 4.688], [9.962, 4.636, 10.669], [8.997, 9.768, 6.121]]}}, "structure_relaxed_by_dft": {"cubic_cell_side_angstrom": 11.833, "positions_angstrom": {"C": [[6.99, 4.023, 0.771], [8.085, 10.99, 10.242], [4.516, 5.783, 11.664], [9.921, 1.539, 10.122], [4.913, 4.63, 2.886], [0.703, 2.48, 10.191], [3.838, 3.131, 0.365], [5.363, 2.697, 5.344], [1.403, 4.883, 0.095], [2.871, 4.457, 9.326], [3.864, 10.907, 3.659], [10.451, 3.558, 0.366], [3.581, 0.4, 0.91], [0.97, 2.159, 1.525], [6.202, 10.534, 1.283], [6.166, 1.318, 11.444], [0.654, 5.318, 7.172], [5.755, 1.513, 2.736], [2.295, 2.523, 7.144], [2.902, 2.181, 3.422], [8.422, 0.93, 1.126], [3.419, 1.216, 9.738], [0.492, 3.917, 4.757], [11.162, 2.538, 7.521]], "Si": [[1.028, 5.781, 5.294], [8.079, 7.88, 1.184], [2.446, 11.295, 9.847], [5.626, 8.463, 9.978], [10.914, 6.891, 4.445], [5.141, 4.377, 0.993], [9.29, 0.078, 6.859], [8.53, 0.715, 9.231], [2.267, 11.065, 0.306], [6.49, 7.155, 5.542], [1.345, 3.236, 3.172], [9.767, 1.807, 0.132], [6.932, 9.38, 4.888], [0.707, 3.49, 6.628], [10.12, 9.051, 0.387], [0.101, 10.823, 9.038], [6.218, 1.106, 4.593], [5.136, 10.915, 5.116], [4.162, 11.174, 7.257], [6.439, 5.456, 3.777], [7.037, 9.976, 8.936], [2.841, 1.982, 1.542], [2.092, 0.695, 6.53], [2.498, 0.426, 4.175], [4.254, 2.883, 6.926], [5.99, 8.811, 0.448], [0.313, 8.719, 7.404], [0.244, 0.504, 0.941], [0.627, 10.483, 3.794], [5.648, 5.965, 10.104], [6.835, 3.915, 5.491], [7.402, 4.349, 10.681], [8.909, 11.647, 2.627], [8.552, 6.528, 7.122], [2.279, 2.633, 9.135], [6.726, 2.101, 9.789], [10.158, 4.723, 1.837], [7.466, 9.77, 2.584], [4.234, 7.322, 0.925], [7.895, 5.417, 1.855], [4.856, 1.264, 8.463], [8.861, 3.038, 4.74], [11.566, 0.606, 7.249], [2.512, 7.881, 7.937], [3.732, 9.546, 8.975], [4.319, 1.475, 11.387], [4.405, 4.899, 8.222], [3.096, 4.601, 11.209], [9.704, 9.942, 10.061], [11.649, 0.807, 10.478], [11.134, 9.213, 5.317], [4.625, 2.878, 3.606], [1.604, 5.802, 8.778], [7.745, 4.394, 7.676], [8.787, 8.574, 8.265], [6.88, 2.097, 1.238], [2.381, 8.832, 1.074], [10.569, 4.449, 4.136], [3.648, 6.023, 2.785], [4.859, 11.669, 2.133], [0.283, 7.904, 0.382], [4.274, 6.787, 6.645], [2.955, 7.098, 4.692], [1.629, 5.225, 1.949], [2.655, 9.327, 3.435], [11.582, 6.541, 2.183], [0.304, 6.017, 10.82], [7.236, 11.646, 0.008], [11.08, 6.615, 7.008], [10.907, 10.683, 2.033], [0.492, 3.263, 0.088], [10.916, 2.943, 9.333], [9.462, 3.018, 6.909], [8.54, 0.791, 4.726], [9.973, 4.663, 10.651], [8.982, 9.712, 6.196]]}}, "run_times": ["melt and quenches on learned NEPs in LAMMPS, and an anneal on PET-MAD-S 1.6, 6 runs (100 atoms): 2,297 to 5,523 s each on 4 vCPUs (AMD EPYC, Intel Xeon).", "r²SCAN+rVV10 relaxation in VASP, 6 runs (100 atoms): 609 to 1,832 s each on 16 vCPUs (AMD EPYC).", "r²SCAN response to a field in VASP, with no result, 2 runs: 88 to 93 s each on 16 vCPUs (AMD EPYC).", "r²SCAN+rVV10 elastic constants in VASP, 6 runs (100 atoms): 712 to 1,695 s each on 16 vCPUs (AMD EPYC).", "HSE06 levels in VASP, 4 runs (100 atoms): 81 to 181 s each on 16 vCPUs (AMD EPYC, Intel Xeon).", "r²SCAN optical spectrum in VASP, 4 runs (100 atoms): 541 to 706 s each on 16 vCPUs (AMD EPYC).", "r²SCAN response to a field in VASP, 2 runs (100 atoms): 2,587 to 2,771 s each on 16 vCPUs (AMD EPYC).", "r²SCAN+rVV10 force constants in VASP, 2 runs (100 atoms): 823 to 866 s each on 16 vCPUs (AMD EPYC)."]}